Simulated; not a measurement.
{"formula": "TlNbOBr4", "space_group": "C2", "property": "phonon spectrum", "method": {"name": "harmonic phonons by finite displacements in r²SCAN+rVV10", "program": "The DFT code for the forces and phonopy 4.13 for the interpolation, with our own scripts for the force constants and sums", "known_error": "In our tests of r²SCAN on insulators without moments, the highest optical frequency at Γ, without any longitudinal shift, was typically 1.3% from the measured one (91 crystals) and the entropy at 298 K 1.2% (62), with nine in ten within about 6 and 4%, but one soft polar mode was 30% too low."}, "notes": ["The force constants are from frozen waves at 6 distinct wavevectors, on a superlattice that is at least 7 Å across.", "The LO–TO splitting is from Born charges and ε∞ found by perturbation theory with r²SCAN.", "The optical frequencies at Γ are without the shift of the longitudinal modes.", "The sums over the modes are given whether or not the crystal survives to each temperature, and leave out anharmonicity and thermal expansion.", "An instability between the calculated wavevectors could be missed, as could a weak one to a uniform strain.", "The Debye temperature is that of a Debye spectrum with the same mean frequency, and can lie far from the usual one, which rests on the sound waves.", "The dispersion's lines are in the reciprocal axes of the conventional cell, and run from Γ up to the wave that doubles the primitive cell. A point with * is interpolated, which is least sure for the lowest branches, and can make a real mode imaginary. At ζ = 0 the longitudinal modes have their shift for that direction. On a superlattice under 10 Å across, a low mode with * can be off by half or more, as one was in our test of HfVGe.", "Wavevectors q are in the reciprocal axes of the conventional cell.", "The vibrations are calculated without spin–orbit coupling, which can shift them with such heavy atoms.", "The remaining notes are on the crystal's structure and ground state.", "The gap of a halide in r²SCAN+rVV10 is typically 25 to 35% too narrow, by our tests."], "caution": "Some of these results are doubtful; see the notes after them.", "structure": {"cell": {"a": 13.062, "b": 3.97, "c": 7.656, "beta": 107.62}, "sites": [["Tl", "2a", 0, 0, 0], ["Nb", "2b", 0, 0.5547, 0.5], ["O", "2b", 0, 0.9997, 0.5], ["Br", "4c", 0.1421, 0.4896, 0.3358], ["Br", "4c", 0.1467, 0.4902, 0.8084]], "relaxed_in": "r²SCAN+rVV10", "starting_structure": "a calculated one from the Materials Project"}, "values": {"has_imaginary_modes": false, "highest_frequency_cm-1": 915, "optical_frequencies_at_gamma_cm-1": [30, 44, 49, 69, 74, 76, 83, 88, 98, 126, 131, 168, 209, 220, 231, 275, 280, 694], "highest_longitudinal_frequency_at_gamma_cm-1": 785, "frequencies_at_zone_boundary_cm-1": {"q = (1, 0, 1/2)": [17, 34, 40, 42, 51, 55, 64, 74, 75, 77, 95, 109, 118, 131, 175, 206, 230, 247, 280, 300, 694], "q = (1, 0, 0)": [24, 24, 26, 46, 49, 56, 61, 73, 74, 77, 89, 101, 121, 131, 166, 206, 230, 245, 280, 297, 694], "q = (0, 0, 1/2)": [24, 29, 34, 34, 53, 58, 70, 73, 76, 82, 94, 106, 124, 131, 166, 206, 225, 247, 278, 312, 694], "q = (1/2, 1/2, 0)": [24, 34, 54, 58, 64, 66, 68, 70, 85, 92, 113, 114, 120, 162, 177, 222, 232, 278, 282, 294, 914], "q = (1/2, 1/2, 1/2)": [26, 38, 40, 56, 68, 71, 71, 75, 82, 87, 109, 110, 120, 167, 176, 218, 226, 278, 282, 294, 915]}, "dispersion_cm-1": {"(ζ, 0, 0)": {"ζ = 0": [0, 0, 0, 30, 44, 49, 69, 74, 76, 83, 88, 98, 126, 131, 168, 209, 230, 243, 279, 297, 694], "ζ = 1/4*": [8, 11, 13, 31, 45, 49, 69, 73, 76, 82, 90, 98, 125, 131, 168, 208, 230, 243, 279, 297, 694], "ζ = 1/2*": [17, 19, 22, 36, 46, 51, 66, 72, 75, 80, 91, 98, 124, 131, 167, 207, 230, 244, 279, 297, 694], "ζ = 3/4*": [22, 24, 24, 43, 48, 54, 64, 72, 75, 78, 90, 100, 122, 131, 167, 206, 230, 244, 280, 297, 694], "ζ = 1": [24, 24, 26, 46, 49, 56, 61, 73, 74, 77, 89, 101, 121, 131, 166, 206, 230, 245, 280, 297, 694]}, "(0, ζ, 0)": {"ζ = 0": [0, 0, 0, 30, 49, 54, 69, 74, 76, 83, 88, 98, 126, 137, 168, 209, 220, 231, 275, 280, 785], "ζ = 1/4*": [22, 31, 44, 48, 49, 69, 71, 75, 78, 81, 102, 109, 124, 165, 176, 222, 230, 240, 276, 280, 856], "ζ = 1/2*": [24, 34, 55, 55, 65, 65, 68, 74, 85, 91, 112, 114, 120, 163, 177, 222, 232, 278, 282, 294, 914], "ζ = 3/4*": [22, 34, 46, 48, 55, 62, 74, 76, 78, 83, 102, 110, 119, 160, 167, 228, 236, 241, 278, 284, 826], "ζ = 1": [24, 24, 26, 46, 49, 56, 61, 73, 74, 77, 89, 101, 121, 131, 166, 206, 230, 245, 280, 297, 694]}, "(0, 0, ζ)": {"ζ = 0": [0, 0, 0, 30, 44, 67, 69, 74, 76, 83, 95, 105, 126, 131, 168, 209, 222, 246, 276, 312, 694], "ζ = 1/8*": [7, 10, 17, 30, 44, 67, 69, 74, 76, 83, 95, 105, 126, 131, 167, 208, 223, 247, 276, 312, 694], "ζ = 1/4*": [15, 19, 30, 33, 42, 66, 69, 74, 75, 83, 94, 105, 125, 131, 167, 208, 224, 247, 277, 312, 694], "ζ = 3/8*": [21, 28, 30, 39, 45, 62, 70, 73, 76, 82, 94, 106, 125, 131, 166, 207, 225, 247, 277, 312, 694], "ζ = 1/2": [24, 29, 34, 34, 53, 58, 70, 73, 76, 82, 94, 106, 124, 131, 166, 206, 225, 247, 278, 312, 694]}}, "density_of_states": {"bin_width_cm-1": 50, "percent_of_modes": [18, 32, 14, 8, 12, 11, 0, 0, 0, 0, 0, 0, 0, 0, 1, 1, 1, 1, 1]}, "mean_frequency_cm-1": 158, "mean_frequency_by_element_cm-1": {"Tl": 40, "Nb": 208, "O": 423, "Br": 109}, "debye_temperature_of_the_mean_frequency_K": 303, "widest_gap_cm-1": 380, "branch_groups": [{"branches": 15, "range_cm-1": [0, 180], "kinetic_energy_percent": {"Br": 71, "Tl": 20}}, {"branches": 5, "range_cm-1": [204, 314], "kinetic_energy_percent": {"O": 38, "Nb": 34, "Br": 28}}, {"branches": 1, "range_cm-1": [694, 915], "kinetic_energy_percent": {"O": 89, "Nb": 11}}], "zero_point_energy_meV_per_atom": 29.4, "vibrational_free_energy_meV_per_atom": {"50 K": 28, "100 K": 20, "200 K": -8, "298 K": -47, "600 K": -208, "1000 K": -480}, "vibrational_entropy_J_per_K_mol_atoms": {"50 K": 9.1, "100 K": 19.4, "200 K": 33.3, "298 K": 42.3, "600 K": 59.0, "1000 K": 71.5}, "isochoric_heat_capacity_J_per_K_mol_atoms": {"50 K": 11.8, "100 K": 17.8, "200 K": 21.8, "298 K": 23.1, "600 K": 24.4, "1000 K": 24.7}, "isochoric_specific_heat_at_298_K_J_per_g_K": 0.256, "mean_on_site_force_constant_N_per_m": {"Tl": 25, "Nb": 354, "O": 236, "Br": 72}, "rms_displacement_along_one_axis_at_298_K_Å": {"Tl": 0.189, "Nb": 0.109, "O": 0.127, "Br": 0.138}, "rms_displacement_along_one_axis_at_0_K_Å": {"Tl": 0.049, "Nb": 0.039, "O": 0.063, "Br": 0.051}, "rms_displacement_by_axis_at_298_K_Å": {"Tl": {"a": 0.241, "b": 0.15, "c": 0.157}, "Nb": {"a": 0.129, "b": 0.078, "c": 0.11}, "O": {"a": 0.147, "b": 0.083, "c": 0.141}, "Br": {"a": 0.136, "b": 0.145, "c": 0.134}}}, "ground_state": {"method": "r²SCAN+rVV10", "program": "dft", "energy_above_hull_meV_per_atom": 0, "magnetic_order": "none"}, "notes_on_the_results": {"notes": ["The zone's boundary is listed only where a wave doubles the cell. The softest mode there has 69% of its kinetic energy on Tl and 31% on Br. Tl moves furthest.", "The displacements are rough, since they rest on long waves that slide layers, chains or molecules past one another."]}, "run_times": {"this_property": ["r²SCAN+rVV10 single point, 25 runs (7 atoms, 128 k-points): 18 to 23 s each on 4 vCPUs (AMD EPYC), summing to 8.9 min.", "r²SCAN+rVV10 single point, 76 runs (14 atoms, 64 k-points): 7 to 15 s each on 16 vCPUs (AMD EPYC), summing to 15 min.", "r²SCAN DFPT permittivity and Born charges with their ground state (7 atoms, 80 k-points, further k-points of its own for the field's response): 17 s on 16 vCPUs (AMD EPYC).", "phonopy, phonon spectrum and thermal properties from given force constants (7 atoms): 3 s on 4 vCPUs (AMD EPYC).", "phonopy, phonon density of states from given force constants (7 atoms): 2 s on 4 vCPUs (AMD EPYC).", "phonopy, phonon dispersion from given force constants (7 atoms): 1 s on 4 vCPUs (AMD EPYC).", "Together these used 4.7 vCPU-hours."]}}